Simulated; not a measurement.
{"formula": "Ce2ZrTiN5", "space_group": "Cmc2_1", "property": "Bader charges", "method": {"name": "r²SCAN, with Bader's analysis of the density", "program": "our DFT code", "known_error": "In our tests on over 100 crystals, our DFT code's and VASP's mean charges of an element differed by 0.01 e in the median, and by about 0.3 e at most, in perchlorates, where our DFT code's match a calculation with all the electrons."}, "notes": ["Sites are numbered by element in the order of the structure's list, and are given only where an element's atoms differ by 0.05 e or more.", "A Bader charge is not an oxidation state: in a salt it's usually smaller, and in an alloy it also counts how the atoms share the space.", "Our own script averages the atoms' charges, and gives any maximum of the density on a bond between two like atoms of a non-metal or metalloid to those atoms.", "Electrons between the atoms, as in an electride, count as an atom's unless the density has a maximum there.", "The remaining notes are on the crystal's structure and ground state.", "r²SCAN leaves the 4f electron of trivalent Ce at the Fermi level, which can make an insulator a metal. A partly filled 4f shell has several states in r²SCAN, and a calculation can end in one that is up to 0.1 eV per atom above the lowest.", "r²SCAN can give a metal moments that are too large, or that the real one lacks, and can choose the wrong order."], "caution": "The crystal's structure or ground state is in some doubt; see the notes after the results.", "values": {"mean_charges_e": {"Ce": 1.97, "Zr": 2.28, "Ti": 1.99, "N": -1.64}, "charges_of_unlike_sites_e": {"N1": -1.64, "N2": -1.63, "N3": -1.71, "N4": -1.66, "N5": -1.57}, "mean_basin_volumes_Å3": {"Ce": 16.5, "Zr": 10.8, "Ti": 8.0, "N": 13.5}}, "structure": {"cell": {"a": 3.383, "b": 13.527, "c": 10.456}, "sites": [["Ce", "4a", 0, 0.1122, 0], ["Ce", "4a", 0, 0.1392, 0.4089], ["Zr", "4a", 0, 0.2153, 0.692], ["Ti", "4a", 0, 0.4827, 0.224], ["N", "4a", 0, 0.0532, 0.6459], ["N", "4a", 0, 0.2804, 0.0381], ["N", "4a", 0, 0.3085, 0.3181], ["N", "4a", 0, 0.375, 0.6825], ["N", "4a", 0, 0.4938, 0.9044]], "relaxed_in": "r²SCAN", "starting_structure": "a calculated one from the Alexandria database"}, "ground_state": {"method": "r²SCAN", "program": "our DFT code", "energy_above_hull_meV_per_atom": 36, "magnetic_order": "antiferromagnetic", "kind_of_order_is_decided_in_this_method": false}, "notes_on_the_results": {"notes": ["The remaining notes are on the crystal's structure and ground state.", "The magnetic order is undecided, since the lowest states are too close to rank with confidence."]}, "run_times": {"this_property": ["Our DFT code, r²SCAN single point with Bader charges (36 atoms, 216 k-points, spin-polarised): 18 min on 16 vCPUs (Intel Xeon)."]}}